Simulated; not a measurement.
{"formula": "SrAlVO5", "space_group": "C2/c", "property": "band gap", "method": {"name": "HSE06, without phonons or spin–orbit coupling, but for the values that name the coupling", "program": "dft", "known_error": "In our tests on 25 oxides of early transition metals to which it gave 2 to 4 eV, HSE06 missed the measured gap, mostly an edge of absorption, by 0.4 eV on average, and was usually too wide."}, "notes": ["HSE06's band edges were sought on its k-mesh, at points where the ground state's bands lie at or near their edges, and where its own levels pointed to a narrower gap. So a place that symmetry doesn't fix is usually taken from those bands, and is only rough.", "Coordinates of k are in the reciprocal axes of the conventional cell."], "values": {"band_gap_eV": 3.87, "gap_type": "indirect, but nearly direct", "valence_top_at": "near k = (0.06, 0, 0.36)", "conduction_bottom_at": "zone-boundary point k = (0, 1, 0)", "least_direct_gap_eV": 3.9, "least_direct_gap_at": "zone-boundary point k = (0, 1, 0)", "band_gap_with_spin_orbit_eV": 3.87}, "structure": {"cell": {"a": 6.778, "b": 9.062, "c": 6.844, "beta": 111.2}, "sites": [["Sr", "4e", 0, 0.325, 0.25], ["Al", "4a", 0, 0, 0], ["V", "4e", 0, 0.6863, 0.25], ["O", "4e", 0, 0.0568, 0.25], ["O", "8f", 0.1007, 0.2011, 0.6068], ["O", "8f", 0.1877, 0.4262, 0.9165]], "relaxed_in": "r²SCAN", "starting_structure": "a calculated one from the Alexandria database"}, "ground_state": {"method": "r²SCAN", "program": "dft", "energy_above_hull_meV_per_atom": 72, "band_gap_eV": 2.65, "magnetic_order": "none"}, "notes_on_the_results": {"notes": ["Spin–orbit coupling doesn't change the gap in r²SCAN on this structure, and so is taken not to change HSE06's."]}, "run_times": {"this_property": ["HSE06 single point with band energies (16 atoms, 48 k-points, bands at 6 k-points): 17 s on 16 vCPUs (AMD EPYC).", "r²SCAN+SOC single point with band energies (16 atoms, 48 k-points, with a search for the band edges over many further k-points): 13 s on 16 vCPUs (AMD EPYC).", "Together these used 8.0 vCPU-minutes.", "Of these, the runs added for a study of the band edges with spin–orbit coupling (methods run: r²SCAN+SOC) used 3.5 vCPU-minutes.", "A calculation may also rest on runs that weren't added for it."]}}